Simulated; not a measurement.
{"formula": "Sr3Ga10TiO20", "space_group": "C2/m", "property": "relaxed structure and formation energy", "method": {"name": "r²SCAN", "program": "dft", "known_error": "On oxides and halides in our tests, it missed measured formation enthalpies by 0.07 eV per atom and volumes by 1% on average. Its competing phases and elements may have used any of our builds. Put on one zero, their energies agreed within 0.13 meV per atom in nine of ten, but about one magnetic run in fifty ended in another state."}, "notes": ["A learned potential took the relaxation's first steps, and DFT finished it. No distortion of lower symmetry was looked for, except any that an order of spins or orbitals brings, so the crystal may be unstable against one.", "The hull is built from a list of measured and predicted phases of these elements, in the same method. Most of those were relaxed by a learned potential and then loosely by DFT, which in a few left the potential's cell as it was.", "In our tests the cohesive energies of 22 transition metals missed by 0.4 eV per atom on average, and a compound carries its elements' errors in proportion.", "A label such as Sr1 counts that element's sites, in the structure's order.", "Our list of phases has no other structure of this formula, so none was compared.", "The relaxed crystal is itself among the listed phases, one from the Materials Project.", "In a wide-gap oxide of Ti, V, Nb, Ta, Mo or W, the gap in r²SCAN is typically 0 to 15% below the measured edge of absorption, by our tests."], "structure": {"cell": {"a": 15.501, "b": 11.679, "c": 5.099, "beta": 108.52}, "sites": [["Sr", "2a", 0, 0, 0], ["Sr", "4i", 0.2774, 0, 0.2846], ["Ga", "4h", 0, 0.3653, 0.5], ["Ga", "8j", 0.1399, 0.2829, 0.1663], ["Ga", "8j", 0.1424, 0.1355, 0.6523], ["Ti", "2b", 0, 0.5, 0], ["O", "4i", 0.0936, 0, 0.4957], ["O", "4i", 0.4338, 0, 0.6112], ["O", "8j", 0.0751, 0.3818, 0.8924], ["O", "8j", 0.0798, 0.2521, 0.4225], ["O", "8j", 0.1423, 0.1397, 0.0131], ["O", "8j", 0.2407, 0.3636, 0.3529]], "relaxed_in": "r²SCAN", "before_relaxation": {"source": "a calculated one from the Materials Project", "space_group": "C2/m", "cell": {"a": 15.715, "b": 11.825, "c": 5.154, "beta": 108.69}, "sites": [["Sr", "2a", 0, 0, 0], ["Sr", "4i", 0.2776, 0, 0.2867], ["Ga", "4h", 0, 0.365, 0.5], ["Ga", "8j", 0.1398, 0.2832, 0.1659], ["Ga", "8j", 0.1427, 0.1354, 0.6542], ["Ti", "2b", 0, 0.5, 0], ["O", "4i", 0.0935, 0, 0.4962], ["O", "4i", 0.4334, 0, 0.6111], ["O", "8j", 0.0748, 0.3823, 0.8929], ["O", "8j", 0.0809, 0.2527, 0.425], ["O", "8j", 0.1413, 0.1393, 0.0146], ["O", "8j", 0.2404, 0.365, 0.349]]}}, "values": {"formation_energy_eV_per_atom": -2.428, "energy_above_hull_meV_per_atom": 15, "cohesive_energy_eV_per_atom": 5.23, "band_gap_eV": 3.41, "gap_is_direct": false, "least_direct_gap_eV": 3.43, "density_g_per_cm3": 5.04, "volume_Å3_per_atom": 12.87, "magnetic_order": "none", "dimensions_of_bonding": 3, "is_polar": false, "nearest_neighbours_Å": {"Ga–O": 1.81, "Ti–O": 1.92, "Sr–O": 2.47}, "neighbours": {"Sr1": "6 O (2 at 2.48 and 4 at 2.73 Å) [2 more O at 3.33 Å]", "Sr2": "7 O (5 at 2.47 to 2.67 and 2 at 3.04 Å) [1 more O at 3.35 Å]", "Ga1": "6 O (2 at 1.93, 2 at 1.98 and 2 at 2.05 Å) [GaO₆ octahedron, angles 80 to 94°]", "Ga2 and Ga3": "4 O at 1.81 to 1.86 Å [GaO₄ tetrahedron, angles 102 to 124°]", "Ti": "6 O (2 at 1.92 and 4 at 1.99 Å) [TiO₆ octahedron, angles 83 to 97°]", "O1 and O6": "2 Ga at 1.81 to 1.83 Å (120 to 134° apart) and 1 Sr at 2.48 to 2.52 Å", "O2": "1 Ti at 1.92 Å, 2 Ga at 2.05 Å and 1 Sr at 2.47 Å", "O3": "2 Ga at 1.84 and 1.98 Å, 1 Ti at 1.99 Å and 1 Sr at 3.04 Å", "O4": "3 Ga (2 at 1.86 and 1 at 1.93 Å)", "O5": "2 Ga at 1.84 and 1.85 Å (117° apart) and 2 Sr at 2.67 and 2.73 Å"}, "shortest_distances_of_other_pairs_Å": {"Ga–Ti": 3.0, "Ga–Ga": 3.01, "Sr–Ga": 3.59}, "lowest_mixture_of_other_formulas": [{"formula": "SrGa12O19", "space_group": "P6_3mc", "share_of_atoms": 0.565, "formation_energy_eV_per_atom": -2.172, "structure_is_from": "the Materials Project"}, {"formula": "SrGa2O4", "space_group": "P2_1/c", "share_of_atoms": 0.288, "formation_energy_eV_per_atom": -2.46, "structure_is_from": "the Materials Project"}, {"formula": "SrTiO3", "space_group": "I4/mcm", "share_of_atoms": 0.147, "formation_energy_eV_per_atom": -3.454, "structure_is_from": "the Materials Project"}], "energy_above_that_mixture_meV_per_atom": 15}, "notes_on_the_results": {"notes": ["Through its 6 O, Sr1 shares edges with 2 Sr, and corners with 12 Ga. Through its 7 O, Sr2 shares edges with 1 Sr, 2 Ga and 1 Ti, and corners with 10 Ga and 1 Ti. Through its 6 O, Ga1 shares edges with 2 Sr, 1 Ga and 2 Ti, and corners with 6 Ga (Ga–O–Ga 120 to 135°). Through its 4 O, Ga2 shares corners with 4 Sr, 5 Ga (Ga–O–Ga 108 to 135°) and 1 Ti. Through its 4 O, Ga3 shares corners with 4 Sr and 5 Ga (Ga–O–Ga 108 to 134°). Through its 6 O, Ti shares edges with 2 Sr and 4 Ga, and corners with 2 Sr and 4 Ga.", "The formation energy is relative to fcc Sr (ferromagnetic in r²SCAN, unlike the real metal; the moments lower that metal by about 8 meV per Sr atom), α-Ga, ω-Ti (lower in r²SCAN than its usual form) and O₂ molecules.", "No moments survive from a start with parallel spins.", "The band gap is indirect, from a point near k = (1.26, 0, −0.37) to Γ. The least direct gap lies at the zone-boundary point k = (1, 0, −0.5). Here k is in the reciprocal axes of the conventional cell."]}, "run_times": {"relaxation_and_ground_state": ["The learned potential PET-MAD, first guess at the structure, which DFT may not use (34 atoms): 18 s on 4 vCPUs (AMD EPYC).", "r²SCAN single point, 2 runs (34 atoms): 37 s (96 k-points) and 56 s (24 k-points, spin-polarised) on 4 vCPUs.", "r²SCAN relaxation (34 atoms, 24 k-points, 6 steps): 17 s on 16 vCPUs (AMD EPYC).", "r²SCAN single point with band energies, 3 runs (34 atoms, 24 k-points): from 46 s (bands at 77 k-points) to 71 s (bands at 59 k-points) on 4 vCPUs (Intel Xeon), summing to 3.1 min.", "Together these used 24 vCPU-minutes."]}}